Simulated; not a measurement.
{"material": "LaPt₂ on Ge(111)", "family": "metallic compounds on silicon and germanium", "design": {"semiconductor": "Ge", "face": "(111)", "contact": "LaPt2"}, "name": "LaPt₂ on Ge(111)", "semiconductor": "Ge", "semiconductor_face": "(111)", "contact": "LaPt2", "contact_structure": "relaxed from COD 1523578", "contact_space_group": "Fd-3m", "spin": "none, so any magnetic order is left out", "terminating_element": null, "segregated_element": null, "method": "Periodic cells of alternating semiconductor and contact, each with two interfaces and its own orientation of the contact, which takes the strain. The learned potential PET-MAD chose each cell's endings and arrangement. Our DFT code then relaxed all but the semiconductor's middle in r²SCAN (PAW, 480 eV). A barrier joins r²SCAN's Fermi level to the bulk's HSE06 band edges through the electrostatic potential in that middle, with spin–orbit coupling in the valence edge. It and the interface energy are means of the cell's two interfaces. The interface energy is against the bulk semiconductor and the strained contact, whose strain energy is the learned potential's, at the chemical potentials given, which are in the middle of any range that is left free, and against the pure element for any added atoms. That with no reservoir has each cell at the potentials that favour it least, of those that the two crystals allow. A relaxation has settled once its forces are under 0.12 eV/Å and the next step promises under 0.03 eV, or once they are under 0.35 eV/Å and two steps have gained under 0.03 eV.", "check_against_measurements": {"summary": "This method failed its comparison with measurements on such contacts. Against published barriers of 12 compound contacts on Si and Ge, half of them sputtered nitrides and most with one reading, it was 0.30 eV off (root mean square). The difference between two contacts was 0.36 eV off, which is worse than the 0.26 eV of predicting none, and had the right sign in only 7 of 18 pairs that differ by 0.2 eV or more. Three of the nitrides, including the worst miss, had an amorphous layer at the interface, which the calculation lacks, but it fails without them too. SiGe and interface energies are unchecked. So these values are this method's, and aren't known to be a real contact's.", "properties": {}}, "known_limit": "In the comparison with measurements, six of the seven contacts on Ge whose electron barriers were calculated under 0.35 eV measure 0.49 to 0.60 eV. So a low calculated electron barrier on Ge, or a high one for holes, is probably not a real contact's.", "notes": ["every interface is clean and at 0 K; the search lets the outer 3 to 4 Å of each crystal mix, which for a reactive metal can take up most or all of the contact, as that may be only 11 Å thick", "the search is short and can miss the lowest arrangement, and the barriers have no image lowering or band bending", "the k-mesh is shifted to leave out the zone's centre, so states at a band's very edge aren't sampled; a negative barrier means that the Fermi level lies in the band, and its size is rough", "VASP supplied the band edges' small steps from the k-mesh to the true extrema, and the spin–orbit shift"], "caution": "Some of these results are doubtful; see the notes after them.", "electron_barrier_eV": 0.49, "hole_barrier_eV": 0.16, "hse06_band_gap_eV": 0.65, "interface_energy_J_per_m2": 0.12, "interface_energy_with_no_reservoir_J_per_m2": 0.33, "values_are": "means over the cells", "cells_without_a_result": 0, "barrier_standard_error_eV": 0.1, "barrier_standard_error_is": "from the 0.14 eV by which such a contact's cells usually scatter", "chemical_potentials_against_the_elements_eV": {"Ge": 0.0, "La": -1.74, "Pt": -0.87}, "cells": [{"contact_face": "(111)", "contact_strains_percent": [-4.0, -4.0], "area_angstrom2": 97.6, "formula": "Ge112La23Pt44", "electron_barrier_eV": 0.54, "hole_barrier_eV": 0.11, "interface_energy_J_per_m2": 0.02, "k_mesh": [4, 4, 1], "largest_force_eV_per_angstrom": 0.08, "relaxation_settled": true, "thickest_mixed_layer_angstrom": 3.0, "contact_atoms": 67, "contact_atoms_over_3.6_angstrom_from_the_semiconductors": 33, "structure_from_the_learned_potential": {"lattice_angstrom": [[-2.007, 10.427, 0.0], [-8.027, -6.951, 0.0], [3.003, 1.593, 39.965]], "species": ["La", "La", "La", "La", "Pt", "Pt", "Pt", "Pt", "La", "La", "Pt", "La", "Ge", "Ge", "Ge", "Ge", "Pt", "Ge", "Ge", "Pt", "Pt", "Pt", "Pt", "Ge", "Pt", "Ge", "Pt", "La", "Pt", "La", "Ge", "Ge", "Ge", "Ge", "Ge", "Ge", "Ge", "Ge", "Ge", "Ge", "Ge", "Ge", "Ge", "Ge", "Ge", "Ge", "Ge", "Ge", "Ge", "Ge", "Ge", "Ge", "Ge", "Ge", "Ge", "Ge", "Ge", "Ge", "Ge", "Ge", "Ge", "Ge", "Ge", "Ge", "Ge", "Ge", "Ge", "Ge", "Ge", "Ge", "Ge", "Ge", "Ge", "Ge", "Ge", "Ge", "Ge", "Ge", "Ge", "Ge", "Ge", "Ge", "Ge", "Ge", "Ge", "Ge", "Ge", "Ge", "Ge", "Ge", "Ge", "Ge", "Ge", "Ge", "Ge", "Ge", "Ge", "Ge", "Ge", "Ge", "Ge", "Ge", "Ge", "Ge", "Ge", "Ge", "Ge", "Ge", "Ge", "Ge", "Ge", "Ge", "Ge", "Ge", "Ge", "Ge", "Ge", "Ge", "Ge", "Ge", "Ge", "Ge", "Ge", "Ge", "Ge", "Ge", "Ge", "Ge", "Ge", "Ge", "Ge", "Ge", "Ge", "La", "La", "La", "Pt", "Pt", "Pt", "Ge", "La", "La", "La", "Pt", "Pt", "Pt", "Pt", "Pt", "Pt", "Pt", "Pt", "Pt", "Pt", "Pt", "Pt", "La", "La", "La", "La", "Pt", "Pt", "Pt", "Pt", "La", "La", "La", "La", "Pt", "Pt", "Pt", "Pt", "Pt", "Pt", "Pt", "Pt", "Pt", "Pt", "Pt", "Pt"], "cartesian_positions_angstrom": [[-8.675, 1.986, -16.685], [-7.998, -3.317, -16.584], [-4.511, 0.564, -16.602], [-4.815, 4.992, -16.445], [-7.963, 4.922, -16.196], [-7.133, -0.513, -16.149], [-3.766, 7.9, -15.953], [-2.782, 3.067, -15.9], [-1.373, 0.324, -15.178], [-4.896, -2.846, -15.165], [-6.712, 2.057, -14.321], [-1.61, 6.417, -14.184], [-4.185, 2.228, -14.005], [-6.903, 4.524, -14.02], [-1.388, 3.394, -13.746], [-6.239, -0.382, -13.861], [-7.269, -5.036, -13.688], [-8.981, 2.797, -13.514], [-4.335, 7.974, -13.534], [-3.783, -0.229, -13.368], [-7.29, -2.175, -12.556], [-5.296, 5.792, -12.644], [-1.76, 1.504, -12.13], [-4.245, 3.483, -11.862], [-1.988, 8.085, -11.864], [-1.816, -0.806, -11.342], [-1.93, 4.141, -11.21], [-6.866, 1.703, -11.266], [-9.242, 3.798, -11.164], [-4.64, -2.364, -11.103], [-7.707, -4.22, -11.193], [-8.593, -0.736, -10.989], [-3.425, 6.217, -11.038], [-3.885, 0.898, -11.032], [-6.899, 4.806, -10.812], [-1.996, 3.532, -8.772], [-9.908, 3.466, -8.781], [-6.088, -3.609, -8.712], [-3.941, 0.026, -8.634], [-3.971, 6.882, -8.654], [-6.018, 3.571, -8.649], [-8.032, -0.104, -8.59], [-1.897, 1.181, -7.851], [-4.028, -2.375, -7.844], [-6.001, 1.168, -7.84], [-1.991, 8.116, -7.822], [-3.982, 4.605, -7.761], [-8.019, -2.392, -7.743], [-8.025, 4.595, -7.695], [-8.027, -2.317, -5.325], [-2.007, 8.11, -5.325], [-6.02, 1.158, -5.325], [-8.027, 4.634, -5.325], [-2.007, 1.158, -5.325], [-4.013, 4.634, -5.325], [-4.013, -2.317, -5.325], [-6.02, -1.158, -4.506], [-8.027, 2.317, -4.506], [-4.013, 2.317, -4.506], [-6.02, 5.793, -4.506], [-8.027, -4.634, -4.506], [-2.007, 5.793, -4.506], [-2.007, -1.158, -4.506], [-6.02, -1.158, -2.048], [-8.027, 2.317, -2.048], [-4.013, 2.317, -2.048], [-6.02, 5.793, -2.048], [-8.027, -4.634, -2.048], [-2.007, 5.793, -2.048], [-2.007, -1.158, -2.048], [-4.013, 0.0, -1.229], [-6.02, 3.476, -1.229], [-2.007, 3.476, -1.229], [-4.013, 6.951, -1.229], [-6.02, -3.476, -1.229], [-8.027, 0.0, -1.229], [-2.007, 10.427, -1.229], [-4.013, 0.0, 1.229], [-6.02, 3.476, 1.229], [-2.007, 3.476, 1.229], [-4.013, 6.951, 1.229], [-6.02, -3.476, 1.229], [-8.027, 0.0, 1.229], [0.0, 0.0, 1.229], [-2.007, 1.158, 2.048], [-4.013, 4.634, 2.048], [-8.027, -2.317, 2.048], [-2.007, 8.11, 2.048], [-4.013, -2.317, 2.048], [-6.02, 1.158, 2.048], [-8.027, 4.634, 2.048], [-2.007, 1.158, 4.506], [-4.013, 4.634, 4.506], [-8.027, -2.317, 4.506], [-2.007, 8.11, 4.506], [-4.013, -2.317, 4.506], [-6.02, 1.158, 4.506], [-8.027, 4.634, 4.506], [-8.027, -4.634, 5.325], [-2.007, 5.793, 5.325], [-6.02, -1.158, 5.325], [-8.027, 2.317, 5.325], [-2.007, -1.158, 5.325], [-4.013, 2.317, 5.325], [-6.02, 5.793, 5.325], [-6.013, 5.806, 7.77], [-4.014, 2.298, 7.772], [-8.049, 2.321, 7.77], [-2.015, -1.159, 7.79], [-8.03, -4.67, 7.806], [-2.045, 5.813, 7.805], [-5.991, -1.139, 7.805], [-6.026, 3.476, 8.512], [-6.02, -3.479, 8.583], [-8.028, 0.006, 8.581], [-2.02, 3.475, 8.576], [-4.058, 6.983, 8.69], [-3.974, 0.014, 8.697], [-2.024, 10.378, 8.684], [-6.035, 3.479, 10.917], [-7.973, 0.01, 11.012], [-2.055, 3.521, 11.006], [-6.048, -3.526, 11.016], [-3.935, 0.08, 11.19], [-4.14, 6.99, 11.178], [-10.022, 3.356, 11.167], [-8.034, -2.321, 11.881], [-5.943, 1.285, 11.937], [-4.175, 4.649, 11.927], [-7.986, 4.504, 11.92], [-1.82, 1.253, 12.132], [-2.03, 7.891, 12.124], [-4.204, -2.196, 12.157], [-7.305, -0.209, 14.159], [-2.199, 4.203, 14.133], [-6.556, -4.008, 14.175], [-4.83, -1.82, 14.566], [-2.051, 7.16, 14.518], [-1.163, 1.605, 14.526], [-6.079, 3.485, 14.665], [-9.296, 2.964, 14.695], [-4.846, 6.538, 14.755], [-3.957, 0.918, 14.762], [-4.49, 3.746, 16.576], [-7.046, 4.638, 16.68], [-6.539, 1.972, 16.608], [-5.987, -0.597, 16.808], [-2.56, 5.536, 16.735], [-7.54, -4.974, 16.802], [-3.496, -1.456, 16.958], [-3.021, 8.12, 16.934], [-1.518, 0.271, 16.919], [-2.036, 2.85, 16.847], [-5.472, -3.214, 16.927], [-8.557, 0.303, 16.858], [-8.98, 2.876, 18.355], [-5.018, 6.328, 18.452], [-8.075, -2.333, 18.14], [-4.045, 1.187, 18.44], [-3.049, 4.12, 19.066], [-7.027, 0.548, 19.149], [-1.956, -1.12, 19.259], [-6.093, -4.68, 19.242], [-1.981, 7.014, 19.918], [-6.107, 3.477, 19.807], [-0.919, 1.67, 19.932], [-5.078, -1.79, 19.871], [-3.539, 2.627, 21.278], [-7.438, -0.934, 21.572], [-4.547, 7.839, 21.464], [-8.504, 4.259, 21.791], [-1.435, 4.34, 21.319], [-5.533, 0.892, 21.45], [-2.542, 9.523, 21.902], [-6.511, 6.018, 21.524], [-3.937, 5.267, 21.444], [-8.062, 1.667, 21.506], [-3.013, 0.013, 21.535], [-7.013, -3.574, 21.747]]}, "structure_relaxed_in_r2scan": {"lattice_angstrom": [[-2.007, 10.427, 0.0], [-8.027, -6.951, 0.0], [2.95, 1.606, 39.91]], "species": ["La", "La", "La", "La", "Pt", "Pt", "Pt", "Pt", "La", "La", "Pt", "La", "Ge", "Ge", "Ge", "Ge", "Pt", "Ge", "Ge", "Pt", "Pt", "Pt", "Pt", "Ge", "Pt", "Ge", "Pt", "La", "Pt", "La", "Ge", "Ge", "Ge", "Ge", "Ge", "Ge", "Ge", "Ge", "Ge", "Ge", "Ge", "Ge", "Ge", "Ge", "Ge", "Ge", "Ge", "Ge", "Ge", "Ge", "Ge", "Ge", "Ge", "Ge", "Ge", "Ge", "Ge", "Ge", "Ge", "Ge", "Ge", "Ge", "Ge", "Ge", "Ge", "Ge", "Ge", "Ge", "Ge", "Ge", "Ge", "Ge", "Ge", "Ge", "Ge", "Ge", "Ge", "Ge", "Ge", "Ge", "Ge", "Ge", "Ge", "Ge", "Ge", "Ge", "Ge", "Ge", "Ge", "Ge", "Ge", "Ge", "Ge", "Ge", "Ge", "Ge", "Ge", "Ge", "Ge", "Ge", "Ge", "Ge", "Ge", "Ge", "Ge", "Ge", "Ge", "Ge", "Ge", "Ge", "Ge", "Ge", "Ge", "Ge", "Ge", "Ge", "Ge", "Ge", "Ge", "Ge", "Ge", "Ge", "Ge", "Ge", "Ge", "Ge", "Ge", "Ge", "Ge", "Ge", "Ge", "Ge", "Ge", "La", "La", "La", "Pt", "Pt", "Pt", "Ge", "La", "La", "La", "Pt", "Pt", "Pt", "Pt", "Pt", "Pt", "Pt", "Pt", "Pt", "Pt", "Pt", "Pt", "La", "La", "La", "La", "Pt", "Pt", "Pt", "Pt", "La", "La", "La", "La", "Pt", "Pt", "Pt", "Pt", "Pt", "Pt", "Pt", "Pt", "Pt", "Pt", "Pt", "Pt"], "cartesian_positions_angstrom": [[-8.648, 1.993, -16.671], [-8.007, -3.314, -16.579], [-4.336, 0.31, -16.589], [-4.781, 4.984, -16.363], [-7.957, 4.876, -16.174], [-7.057, -0.537, -16.145], [-3.872, 7.892, -15.962], [-2.853, 2.961, -16.005], [-1.297, 0.346, -15.132], [-4.902, -2.959, -15.028], [-6.72, 1.958, -14.291], [-1.414, 6.524, -14.2], [-4.204, 2.157, -14.074], [-6.91, 4.441, -13.981], [-1.434, 3.482, -13.794], [-6.146, -0.43, -13.842], [-7.244, -4.919, -13.712], [-8.974, 2.826, -13.52], [-4.288, 7.919, -13.502], [-3.685, -0.266, -13.37], [-7.249, -2.164, -12.476], [-5.33, 5.708, -12.581], [-1.816, 1.576, -12.196], [-4.179, 3.415, -11.919], [-2.089, 8.066, -11.913], [-1.796, -0.728, -11.296], [-1.933, 4.168, -11.193], [-6.915, 1.729, -11.25], [-9.305, 3.764, -11.145], [-4.647, -2.337, -11.106], [-7.753, -4.244, -11.197], [-8.649, -0.707, -10.983], [-3.479, 6.219, -11.018], [-3.938, 0.88, -11.067], [-6.978, 4.854, -10.748], [-2.006, 3.554, -8.76], [-9.93, 3.474, -8.746], [-6.117, -3.61, -8.696], [-3.947, 0.054, -8.638], [-3.976, 6.894, -8.644], [-6.034, 3.584, -8.667], [-8.046, -0.076, -8.586], [-1.907, 1.207, -7.848], [-4.048, -2.368, -7.848], [-6.01, 1.18, -7.84], [-2.004, 8.128, -7.81], [-3.997, 4.611, -7.764], [-8.031, -2.372, -7.745], [-8.034, 4.595, -7.69], [-8.027, -2.317, -5.325], [-2.007, 8.11, -5.325], [-6.02, 1.158, -5.325], [-8.027, 4.634, -5.325], [-2.007, 1.158, -5.325], [-4.013, 4.634, -5.325], [-4.013, -2.317, -5.325], [-6.02, -1.158, -4.506], [-8.027, 2.317, -4.506], [-4.013, 2.317, -4.506], [-6.02, 5.793, -4.506], [-8.027, -4.634, -4.506], [-2.007, 5.793, -4.506], [-2.007, -1.158, -4.506], [-6.02, -1.158, -2.048], [-8.027, 2.317, -2.048], [-4.013, 2.317, -2.048], [-6.02, 5.793, -2.048], [-8.027, -4.634, -2.048], [-2.007, 5.793, -2.048], [-2.007, -1.158, -2.048], [-4.013, 0.0, -1.229], [-6.02, 3.476, -1.229], [-2.007, 3.476, -1.229], [-4.013, 6.951, -1.229], [-6.02, -3.476, -1.229], [-8.027, 0.0, -1.229], [-2.007, 10.427, -1.229], [-4.013, 0.0, 1.229], [-6.02, 3.476, 1.229], [-2.007, 3.476, 1.229], [-4.013, 6.951, 1.229], [-6.02, -3.476, 1.229], [-8.027, 0.0, 1.229], [0.0, 0.0, 1.229], [-2.007, 1.158, 2.048], [-4.013, 4.634, 2.048], [-8.027, -2.317, 2.048], [-2.007, 8.11, 2.048], [-4.013, -2.317, 2.048], [-6.02, 1.158, 2.048], [-8.027, 4.634, 2.048], [-2.007, 1.158, 4.506], [-4.013, 4.634, 4.506], [-8.027, -2.317, 4.506], [-2.007, 8.11, 4.506], [-4.013, -2.317, 4.506], [-6.02, 1.158, 4.506], [-8.027, 4.634, 4.506], [-8.027, -4.634, 5.325], [-2.007, 5.793, 5.325], [-6.02, -1.158, 5.325], [-8.027, 2.317, 5.325], [-2.007, -1.158, 5.325], [-4.013, 2.317, 5.325], [-6.02, 5.793, 5.325], [-6.02, 5.8, 7.77], [-4.014, 2.308, 7.772], [-8.039, 2.319, 7.77], [-2.013, -1.157, 7.781], [-8.035, -4.667, 7.805], [-2.037, 5.817, 7.806], [-5.99, -1.147, 7.804], [-6.022, 3.474, 8.519], [-6.023, -3.485, 8.575], [-8.017, 0.001, 8.57], [-2.015, 3.481, 8.57], [-4.058, 6.981, 8.657], [-3.971, 0.018, 8.664], [-2.016, 10.376, 8.657], [-6.024, 3.482, 10.927], [-7.972, 0.021, 11.007], [-2.049, 3.513, 11.008], [-6.029, -3.526, 11.016], [-3.931, 0.085, 11.159], [-4.135, 6.994, 11.148], [-10.012, 3.362, 11.147], [-8.022, -2.318, 11.888], [-5.94, 1.284, 11.936], [-4.152, 4.652, 11.917], [-7.97, 4.509, 11.925], [-1.81, 1.248, 12.115], [-2.03, 7.888, 12.09], [-4.192, -2.183, 12.13], [-7.285, -0.198, 14.136], [-2.2, 4.191, 14.118], [-6.542, -4.02, 14.155], [-4.79, -1.836, 14.546], [-2.06, 7.188, 14.493], [-1.163, 1.582, 14.516], [-6.045, 3.472, 14.795], [-9.243, 2.998, 14.658], [-4.812, 6.476, 14.7], [-3.996, 0.914, 14.749], [-4.493, 3.783, 16.717], [-7.075, 4.623, 16.751], [-6.505, 1.966, 16.72], [-5.991, -0.618, 16.769], [-2.522, 5.534, 16.721], [-7.563, -4.959, 16.778], [-3.489, -1.469, 16.954], [-3.008, 8.127, 16.92], [-1.53, 0.268, 16.919], [-2.055, 2.846, 16.866], [-5.469, -3.223, 16.923], [-8.544, 0.316, 16.834], [-8.973, 2.857, 18.373], [-5.012, 6.314, 18.416], [-8.056, -2.322, 18.175], [-4.051, 1.187, 18.442], [-2.997, 4.128, 19.098], [-7.007, 0.528, 19.134], [-1.941, -1.138, 19.246], [-6.097, -4.722, 19.197], [-1.991, 6.998, 19.902], [-6.084, 3.471, 19.792], [-0.943, 1.702, 19.876], [-5.058, -1.806, 19.835], [-3.51, 2.627, 21.318], [-7.443, -0.913, 21.498], [-4.566, 7.842, 21.464], [-8.522, 4.28, 21.813], [-1.455, 4.351, 21.396], [-5.558, 0.928, 21.445], [-2.558, 9.543, 21.741], [-6.524, 6.027, 21.482], [-3.955, 5.273, 21.425], [-8.086, 1.689, 21.468], [-3.064, -0.003, 21.455], [-7.014, -3.55, 21.567]]}}, {"contact_face": "(111)", "contact_strains_percent": [-4.0, -4.0], "area_angstrom2": 97.6, "formula": "Ge113La28Pt52", "electron_barrier_eV": 0.44, "hole_barrier_eV": 0.22, "interface_energy_J_per_m2": 0.22, "k_mesh": [4, 4, 1], "largest_force_eV_per_angstrom": 0.078, "relaxation_settled": true, "thickest_mixed_layer_angstrom": 1.9, "contact_atoms": 80, "contact_atoms_over_3.6_angstrom_from_the_semiconductors": 57, "structure_from_the_learned_potential": {"lattice_angstrom": [[-2.007, 10.427, 0.0], [-8.027, -6.951, 0.0], [0.41, 4.64, 43.083]], "species": ["Pt", "Pt", "Pt", "Pt", "Pt", "Pt", "Pt", "Pt", "Pt", "Pt", "Pt", "Pt", "La", "La", "La", "Pt", "Pt", "Pt", "Pt", "La", "La", "La", "Ge", "Ge", "Ge", "Ge", "Ge", "Ge", "Ge", "Ge", "Ge", "Ge", "Ge", "Ge", "Ge", "Ge", "Ge", "Ge", "Ge", "Ge", "Ge", "Ge", "Ge", "Ge", "Ge", "Ge", "Ge", "Ge", "Ge", "Ge", "Ge", "Ge", "Ge", "Ge", "Ge", "Ge", "Ge", "Ge", "Ge", "Ge", "Ge", "Ge", "Ge", "Ge", "Ge", "Ge", "Ge", "Ge", "Ge", "Ge", "Ge", "Ge", "Ge", "Ge", "Ge", "Ge", "Ge", "Ge", "Ge", "Ge", "Ge", "Ge", "Ge", "Ge", "Ge", "Ge", "Ge", "Ge", "Ge", "Ge", "Ge", "Ge", "Ge", "Ge", "Ge", "Ge", "Ge", "Ge", "Ge", "Ge", "Ge", "Ge", "Ge", "Ge", "Ge", "Ge", "Ge", "Ge", "Ge", "Ge", "Ge", "Ge", "Ge", "Ge", "Ge", "Ge", "Ge", "Ge", "Ge", "Ge", "Ge", "Ge", "Ge", "Ge", "Ge", "Ge", "Ge", "Ge", "Ge", "Ge", "Ge", "Ge", "Ge", "Ge", "Pt", "La", "La", "La", "Pt", "Pt", "Pt", "La", "La", "La", "Ge", "Pt", "Pt", "Pt", "Pt", "Pt", "Pt", "Pt", "Pt", "Pt", "Pt", "Pt", "Pt", "La", "La", "La", "La", "Pt", "Pt", "Pt", "Pt", "La", "La", "La", "La", "Pt", "Pt", "Pt", "Pt", "Pt", "Pt", "Pt", "Pt", "Pt", "Pt", "Pt", "Pt", "La", "La", "La", "La", "Pt", "Pt", "Pt", "Pt", "La", "La", "La", "La"], "cartesian_positions_angstrom": [[-7.248, 2.371, -16.924], [-3.758, 8.496, -16.925], [-7.698, 5.015, -16.845], [-5.752, 6.799, -16.909], [-8.793, -1.907, -16.812], [-2.34, 0.643, -16.805], [-3.275, 5.896, -16.885], [-9.788, 3.264, -16.782], [-2.844, 3.291, -16.735], [-6.225, -2.773, -16.623], [-6.811, -0.199, -16.351], [-4.791, 1.525, -16.212], [-1.546, 7.607, -14.774], [-4.278, -1.088, -14.656], [-5.1, 4.114, -14.612], [-1.384, -0.633, -14.527], [-2.244, 4.862, -14.498], [-4.932, -4.052, -14.494], [-6.933, 1.716, -14.296], [-8.722, 4.154, -14.152], [-2.208, 2.015, -14.09], [-7.458, -2.415, -13.963], [-1.844, -1.078, -12.139], [-6.232, 5.972, -12.13], [-2.128, 5.584, -12.107], [-7.822, 2.124, -11.998], [-4.162, 2.381, -11.917], [-5.909, -1.077, -11.859], [-8.037, -4.62, -11.805], [-4.063, 6.971, -11.301], [-8.074, -0.137, -11.12], [-3.897, 0.066, -11.096], [-6.091, 3.602, -11.07], [-9.898, 3.42, -11.074], [-2.083, 3.404, -10.95], [-6.064, -3.384, -10.929], [-4.016, 6.956, -8.76], [-8.051, -0.033, -8.651], [-3.972, 0.004, -8.633], [-6.022, 3.516, -8.619], [-9.987, 3.446, -8.617], [-2.012, 3.47, -8.532], [-6.017, -3.468, -8.518], [-6.02, 1.16, -7.831], [-2.021, 8.08, -7.807], [-3.979, -2.315, -7.798], [-4.019, 4.669, -7.793], [-1.972, 1.14, -7.779], [-8.021, 4.631, -7.759], [-8.028, -2.313, -7.757], [-8.027, -2.317, -5.325], [-2.007, 8.11, -5.325], [-6.02, 1.158, -5.325], [-8.027, 4.634, -5.325], [-2.007, 1.158, -5.325], [-4.013, 4.634, -5.325], [-4.013, -2.317, -5.325], [-6.02, -1.158, -4.506], [-8.027, 2.317, -4.506], [-4.013, 2.317, -4.506], [-6.02, 5.793, -4.506], [-8.027, -4.634, -4.506], [-2.007, 5.793, -4.506], [-2.007, -1.158, -4.506], [-6.02, -1.158, -2.048], [-8.027, 2.317, -2.048], [-4.013, 2.317, -2.048], [-6.02, 5.793, -2.048], [-8.027, -4.634, -2.048], [-2.007, 5.793, -2.048], [-2.007, -1.158, -2.048], [-4.013, 0.0, -1.229], [-6.02, 3.476, -1.229], [-2.007, 3.476, -1.229], [-4.013, 6.951, -1.229], [-6.02, -3.476, -1.229], [-8.027, 0.0, -1.229], [-2.007, 10.427, -1.229], [-4.013, 0.0, 1.229], [-6.02, 3.476, 1.229], [-2.007, 3.476, 1.229], [-4.013, 6.951, 1.229], [-6.02, -3.476, 1.229], [-8.027, 0.0, 1.229], [0.0, 0.0, 1.229], [-2.007, 1.158, 2.048], [-4.013, 4.634, 2.048], [-8.027, -2.317, 2.048], [-2.007, 8.11, 2.048], [-4.013, -2.317, 2.048], [-6.02, 1.158, 2.048], [-8.027, 4.634, 2.048], [-2.007, 1.158, 4.506], [-4.013, 4.634, 4.506], [-8.027, -2.317, 4.506], [-2.007, 8.11, 4.506], [-4.013, -2.317, 4.506], [-6.02, 1.158, 4.506], [-8.027, 4.634, 4.506], [-8.027, -4.634, 5.325], [-2.007, 5.793, 5.325], [-6.02, -1.158, 5.325], [-8.027, 2.317, 5.325], [-2.007, -1.158, 5.325], [-4.013, 2.317, 5.325], [-6.02, 5.793, 5.325], [-8.048, -4.633, 7.756], [-4.006, 2.316, 7.754], [-2.017, -1.17, 7.765], [-1.982, 5.822, 7.804], [-6.062, -1.152, 7.803], [-8.005, 2.286, 7.806], [-5.996, 5.781, 7.84], [-10.036, 3.473, 8.523], [-4.025, -0.001, 8.546], [-2.022, 3.49, 8.566], [-6.055, -3.491, 8.593], [-5.987, 3.432, 8.646], [-3.975, 6.977, 8.667], [-8.032, 0.006, 8.778], [-0.06, 0.06, 10.948], [-4.029, 0.032, 10.979], [-2.166, 3.536, 10.993], [-6.307, -3.441, 11.041], [-5.899, 3.374, 11.116], [-3.988, 7.104, 11.14], [-8.047, 0.042, 11.325], [-4.182, -2.328, 11.682], [-7.962, 4.481, 11.718], [-2.046, 1.196, 11.883], [-4.073, 4.812, 12.013], [-8.318, -2.318, 12.14], [-1.959, 8.363, 12.166], [-5.894, 1.05, 12.204], [-5.072, -4.172, 13.205], [-2.743, -1.101, 14.033], [-7.823, -5.334, 14.058], [-3.374, 2.892, 14.187], [-5.185, 0.781, 14.57], [-1.888, 9.17, 14.543], [-0.78, 4.2, 14.56], [-7.046, 3.046, 14.765], [-2.468, 6.432, 14.86], [-6.094, -1.987, 14.929], [-5.599, 6.034, 15.007], [-3.915, -0.495, 16.698], [-4.812, 4.693, 16.842], [-9.306, 3.856, 16.722], [-2.33, 3.864, 16.845], [-7.796, -3.911, 16.883], [-5.348, 7.391, 16.996], [-3.343, 9.069, 16.87], [-8.871, 1.262, 16.966], [-7.346, 5.605, 16.861], [-8.394, -1.338, 17.028], [-6.394, 0.383, 17.038], [-4.433, 2.118, 16.922], [-5.852, -2.195, 18.575], [-1.85, 1.247, 18.027], [-6.897, 3.023, 18.498], [-2.866, 6.483, 18.554], [-3.837, 3.585, 19.252], [-7.9, 0.132, 19.33], [-2.853, -1.531, 19.258], [-6.92, -5.151, 19.229], [-5.872, 5.893, 19.835], [-1.918, 9.435, 19.888], [-4.799, 0.745, 19.898], [-0.874, 4.072, 19.89], [-2.843, 2.436, 21.617], [-6.896, -1.054, 21.599], [-3.884, 7.641, 21.59], [-7.858, 4.16, 21.591], [-5.357, 3.291, 21.615], [-1.371, 6.786, 21.603], [-4.381, -1.906, 21.562], [-0.34, 1.538, 21.628], [-3.367, 5.039, 21.605], [-7.365, 1.554, 21.641], [-2.365, -0.179, 21.647], [-6.373, -3.662, 21.563], [-5.896, 5.94, 23.228], [-1.806, 9.329, 23.322], [-4.894, 0.683, 23.345], [-0.875, 4.22, 23.333], [-1.854, 1.276, 23.894], [-5.902, -2.198, 23.91], [-2.884, 6.496, 23.96], [-6.828, 3.012, 23.995], [-3.965, 3.679, 24.784], [-7.872, 0.118, 25.066], [-2.834, -1.689, 24.713], [-6.823, -5.125, 24.65]]}, "structure_relaxed_in_r2scan": {"lattice_angstrom": [[-2.007, 10.427, 0.0], [-8.027, -6.951, 0.0], [0.425, 4.642, 43.066]], "species": ["Pt", "Pt", "Pt", "Pt", "Pt", "Pt", "Pt", "Pt", "Pt", "Pt", "Pt", "Pt", "La", "La", "La", "Pt", "Pt", "Pt", "Pt", "La", "La", "La", "Ge", "Ge", "Ge", "Ge", "Ge", "Ge", "Ge", "Ge", "Ge", "Ge", "Ge", "Ge", "Ge", "Ge", "Ge", "Ge", "Ge", "Ge", "Ge", "Ge", "Ge", "Ge", "Ge", "Ge", "Ge", "Ge", "Ge", "Ge", "Ge", "Ge", "Ge", "Ge", "Ge", "Ge", "Ge", "Ge", "Ge", "Ge", "Ge", "Ge", "Ge", "Ge", "Ge", "Ge", "Ge", "Ge", "Ge", "Ge", "Ge", "Ge", "Ge", "Ge", "Ge", "Ge", "Ge", "Ge", "Ge", "Ge", "Ge", "Ge", "Ge", "Ge", "Ge", "Ge", "Ge", "Ge", "Ge", "Ge", "Ge", "Ge", "Ge", "Ge", "Ge", "Ge", "Ge", "Ge", "Ge", "Ge", "Ge", "Ge", "Ge", "Ge", "Ge", "Ge", "Ge", "Ge", "Ge", "Ge", "Ge", "Ge", "Ge", "Ge", "Ge", "Ge", "Ge", "Ge", "Ge", "Ge", "Ge", "Ge", "Ge", "Ge", "Ge", "Ge", "Ge", "Ge", "Ge", "Ge", "Ge", "Ge", "Ge", "Ge", "Pt", "La", "La", "La", "Pt", "Pt", "Pt", "La", "La", "La", "Ge", "Pt", "Pt", "Pt", "Pt", "Pt", "Pt", "Pt", "Pt", "Pt", "Pt", "Pt", "Pt", "La", "La", "La", "La", "Pt", "Pt", "Pt", "Pt", "La", "La", "La", "La", "Pt", "Pt", "Pt", "Pt", "Pt", "Pt", "Pt", "Pt", "Pt", "Pt", "Pt", "Pt", "La", "La", "La", "La", "Pt", "Pt", "Pt", "Pt", "La", "La", "La", "La"], "cartesian_positions_angstrom": [[-7.301, 2.376, -16.899], [-3.759, 8.487, -16.946], [-7.712, 5.018, -16.855], [-5.772, 6.812, -16.933], [-8.813, -1.919, -16.797], [-2.378, 0.636, -16.764], [-3.297, 5.893, -16.909], [-9.821, 3.281, -16.8], [-2.838, 3.294, -16.707], [-6.257, -2.793, -16.605], [-6.819, -0.19, -16.459], [-4.836, 1.558, -16.253], [-1.524, 7.598, -14.845], [-4.322, -1.074, -14.67], [-5.104, 4.079, -14.609], [-1.388, -0.689, -14.518], [-2.292, 4.868, -14.477], [-4.94, -4.039, -14.487], [-6.891, 1.646, -14.277], [-8.729, 4.126, -14.191], [-2.216, 2.005, -14.05], [-7.457, -2.393, -13.948], [-1.849, -1.088, -12.126], [-6.221, 5.985, -12.134], [-2.134, 5.594, -12.092], [-7.807, 2.116, -11.991], [-4.174, 2.37, -11.915], [-5.909, -1.052, -11.863], [-8.018, -4.62, -11.826], [-4.061, 6.974, -11.266], [-8.076, -0.136, -11.088], [-3.89, 0.058, -11.062], [-6.086, 3.61, -11.056], [-9.894, 3.408, -11.09], [-2.078, 3.404, -10.96], [-6.048, -3.376, -10.942], [-4.015, 6.961, -8.731], [-8.05, -0.026, -8.618], [-3.974, -0.001, -8.603], [-6.014, 3.521, -8.597], [-9.974, 3.456, -8.614], [-2.01, 3.457, -8.532], [-6.025, -3.458, -8.519], [-6.016, 1.162, -7.829], [-2.018, 8.09, -7.801], [-3.982, -2.319, -7.79], [-4.008, 4.667, -7.789], [-1.966, 1.131, -7.78], [-8.012, 4.641, -7.76], [-8.035, -2.315, -7.756], [-8.027, -2.317, -5.325], [-2.007, 8.11, -5.325], [-6.02, 1.158, -5.325], [-8.027, 4.634, -5.325], [-2.007, 1.158, -5.325], [-4.013, 4.634, -5.325], [-4.013, -2.317, -5.325], [-6.02, -1.158, -4.506], [-8.027, 2.317, -4.506], [-4.013, 2.317, -4.506], [-6.02, 5.793, -4.506], [-8.027, -4.634, -4.506], [-2.007, 5.793, -4.506], [-2.007, -1.158, -4.506], [-6.02, -1.158, -2.048], [-8.027, 2.317, -2.048], [-4.013, 2.317, -2.048], [-6.02, 5.793, -2.048], [-8.027, -4.634, -2.048], [-2.007, 5.793, -2.048], [-2.007, -1.158, -2.048], [-4.013, 0.0, -1.229], [-6.02, 3.476, -1.229], [-2.007, 3.476, -1.229], [-4.013, 6.951, -1.229], [-6.02, -3.476, -1.229], [-8.027, 0.0, -1.229], [-2.007, 10.427, -1.229], [-4.013, 0.0, 1.229], [-6.02, 3.476, 1.229], [-2.007, 3.476, 1.229], [-4.013, 6.951, 1.229], [-6.02, -3.476, 1.229], [-8.027, 0.0, 1.229], [0.0, 0.0, 1.229], [-2.007, 1.158, 2.048], [-4.013, 4.634, 2.048], [-8.027, -2.317, 2.048], [-2.007, 8.11, 2.048], [-4.013, -2.317, 2.048], [-6.02, 1.158, 2.048], [-8.027, 4.634, 2.048], [-2.007, 1.158, 4.506], [-4.013, 4.634, 4.506], [-8.027, -2.317, 4.506], [-2.007, 8.11, 4.506], [-4.013, -2.317, 4.506], [-6.02, 1.158, 4.506], [-8.027, 4.634, 4.506], [-8.027, -4.634, 5.325], [-2.007, 5.793, 5.325], [-6.02, -1.158, 5.325], [-8.027, 2.317, 5.325], [-2.007, -1.158, 5.325], [-4.013, 2.317, 5.325], [-6.02, 5.793, 5.325], [-8.046, -4.627, 7.754], [-4.012, 2.31, 7.753], [-2.005, -1.168, 7.763], [-1.98, 5.81, 7.798], [-6.049, -1.144, 7.798], [-8.013, 2.289, 7.803], [-5.994, 5.78, 7.835], [-10.029, 3.485, 8.524], [-4.008, -0.009, 8.546], [-2.024, 3.477, 8.56], [-6.042, -3.485, 8.552], [-5.996, 3.429, 8.626], [-3.969, 6.972, 8.632], [-8.028, 0.002, 8.75], [-0.059, 0.048, 10.959], [-4.044, 0.028, 10.988], [-2.152, 3.541, 10.995], [-6.292, -3.431, 11.003], [-5.897, 3.37, 11.103], [-3.972, 7.08, 11.106], [-8.046, 0.04, 11.294], [-4.154, -2.345, 11.653], [-7.953, 4.498, 11.702], [-2.042, 1.189, 11.895], [-4.064, 4.811, 12.021], [-8.299, -2.316, 12.138], [-1.944, 8.355, 12.173], [-5.906, 1.031, 12.209], [-5.061, -4.154, 13.182], [-2.759, -1.131, 14.055], [-7.814, -5.314, 14.053], [-3.376, 2.89, 14.174], [-5.18, 0.737, 14.563], [-1.839, 9.177, 14.54], [-0.785, 4.239, 14.554], [-7.02, 3.074, 14.818], [-2.54, 6.412, 14.915], [-6.056, -2.023, 14.998], [-5.62, 6.06, 15.044], [-3.908, -0.466, 16.734], [-4.798, 4.714, 16.898], [-9.326, 3.837, 16.74], [-2.327, 3.832, 16.833], [-7.794, -3.915, 16.893], [-5.376, 7.406, 17.042], [-3.355, 9.069, 16.87], [-8.886, 1.245, 17.008], [-7.354, 5.583, 16.891], [-8.401, -1.342, 17.046], [-6.404, 0.377, 17.062], [-4.457, 2.131, 16.905], [-5.831, -2.229, 18.598], [-1.849, 1.249, 18.157], [-6.878, 3.032, 18.518], [-2.904, 6.485, 18.584], [-3.839, 3.586, 19.248], [-7.903, 0.105, 19.344], [-2.844, -1.529, 19.264], [-6.902, -5.165, 19.219], [-5.862, 5.9, 19.877], [-1.896, 9.413, 19.892], [-4.832, 0.729, 19.899], [-0.868, 4.114, 19.88], [-2.84, 2.434, 21.565], [-6.908, -1.035, 21.634], [-3.895, 7.645, 21.605], [-7.857, 4.179, 21.623], [-5.357, 3.286, 21.622], [-1.38, 6.799, 21.625], [-4.387, -1.885, 21.577], [-0.346, 1.547, 21.566], [-3.364, 5.034, 21.624], [-7.383, 1.57, 21.644], [-2.365, -0.168, 21.609], [-6.386, -3.644, 21.551], [-5.885, 5.938, 23.262], [-1.827, 9.346, 23.308], [-4.885, 0.682, 23.321], [-0.87, 4.208, 23.309], [-1.838, 1.287, 23.861], [-5.901, -2.209, 23.909], [-2.902, 6.507, 23.984], [-6.805, 3.029, 24.012], [-3.937, 3.654, 24.754], [-7.886, 0.125, 24.979], [-2.842, -1.678, 24.713], [-6.818, -5.128, 24.608]]}}], "notes_on_the_results": {"notes": ["in all of its cells the two crystals have mixed, so the interface isn't abrupt: the barrier there is that of the mixed layer found, and not of the contact's own crystal and face, and the interface energy includes the heat of that reaction, as far as this thin cell and short search let it go", "the search could add or remove atoms at the chemical potentials given, as if from a reservoir, and the interface energy includes what that gained; had the two crystals been their only source, with pure elements left over, the same cells would give 0.33 J/m², or less if those elements reacted in turn"]}, "run_times": ["structure search with the learned potential PET-MAD, 2 runs (179 to 193 atoms): 543 to 855 s each on 16 vCPUs (AMD EPYC, Intel Xeon).", "r²SCAN relaxation in our DFT code, 2 runs (179 to 193 atoms): 161 to 307 s each on 60 vCPUs (AMD EPYC, Intel Xeon).", "r²SCAN single point in our DFT code (179 atoms): 1,436 s on 60 vCPUs (AMD EPYC).", "r²SCAN single point in our DFT code (193 atoms): 271 s on 60 vCPUs (AMD EPYC)."]}